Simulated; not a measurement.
{"series": "Capture at the levels of Zn_Si–Co_i in silicon", "what_changes": "the charge", "about": "These values are gathered from the members' own records, and the series may have further members that aren't given here. A pair of members is compared in the methods that have both. The methods disagree on it if two put it in opposite orders, each by more than any stated margin, and it's otherwise too close to tell if one is within that margin. Signs are counted likewise. A percentage is null where the mean size is within the margin. Agreement between methods doesn't show that they're right.", "quantities": [{"quantity": "the level above the valence band, in eV", "methods_and_checks": ["DFT, in supercells of 120 to 224 sites, with the screened hybrid HSE06, r²SCAN with 1/ε∞ of exact exchange (DD-r²SCAN), the middle-range hybrid HISS and plain r²SCAN. Each has its own band edges and its own curves, along the line between the two charges' minima. A small v is a vacancy. HSE06's levels passed their lab check, missing 55 measured ones, mostly in Si, Ge and GaN, by 0.13 eV on average (10% of the gap), while HISS's and r²SCAN's failed it. HSE06's differences within a host missed by 0.14 eV, nearly their own mean size, its only three in oxides were about 0.4 eV too shallow, and no gate oxide or silicon nitride was checked."], "members": [{"member": "(+1/0)", "note": "Its own record has further notes. It's outside the gap in r²SCAN.", "HSE06": 0.08, "DD-r²SCAN": 0.07, "HISS": 0.19, "r²SCAN": -0.04}, {"member": "(0/-1)", "note": "Its own record has further notes.", "DD-r²SCAN": 0.37, "HISS": 0.52, "r²SCAN": 0.24}]}, {"quantity": "the mean of the two charges' relaxation energies, in eV", "methods_and_checks": ["DFT, in supercells of 120 to 224 sites, with the screened hybrid HSE06, r²SCAN with 1/ε∞ of exact exchange (DD-r²SCAN), the middle-range hybrid HISS and plain r²SCAN. Each has its own band edges and its own curves, along the line between the two charges' minima. A small v is a vacancy. These missed their lab check: 20 in HSE06, mostly in GaN, were too large by 0.17 eV on average (53% of their mean), as an offset and not a factor, though changes within a host were good to 28%."], "members": [{"member": "(+1/0)", "note": "Its own record has further notes. DD-r²SCAN's and r²SCAN's rest on an extended curve.", "HSE06": 0.11, "DD-r²SCAN": 0.09, "HISS": 0.15, "r²SCAN": 0.03}, {"member": "(0/-1)", "note": "Its own record has further notes.", "HSE06": 0.12, "DD-r²SCAN": 0.1, "HISS": 0.16, "r²SCAN": 0.05}], "agreement": {"margin": 0.03, "all methods": {"on_each_member's_sign": {"disagree": 0}, "on_each_pair's_order": {"agree": 0, "disagree": 0}}, "DD-r²SCAN against HSE06": {"on_each_member's_sign": {"agree": 2, "disagree": 0}, "on_each_pair's_order": {"agree": 0, "disagree": 0}, "mean_difference": -0.02, "mean_absolute_difference_as_percent_of_the_mean_size": 17.4, "mean_absolute_difference_in_changes_between_members_as_percent_of_their_mean_size": null}, "HISS against HSE06": {"on_each_member's_sign": {"agree": 2, "disagree": 0}, "on_each_pair's_order": {"agree": 0, "disagree": 0}, "mean_difference": 0.04, "mean_absolute_difference_as_percent_of_the_mean_size": 34.8, "mean_absolute_difference_in_changes_between_members_as_percent_of_their_mean_size": null}, "r²SCAN against HSE06": {"on_each_member's_sign": {"disagree": 0}, "on_each_pair's_order": {"agree": 0, "disagree": 0}, "mean_difference": -0.075, "mean_absolute_difference_as_percent_of_the_mean_size": 65.2, "mean_absolute_difference_in_changes_between_members_as_percent_of_their_mean_size": null}}}, {"quantity": "the classical barrier to capturing an electron, in eV, where the level is in the gap and the curves give one under 2.5", "methods_and_checks": ["DFT, in supercells of 120 to 224 sites, with the screened hybrid HSE06, r²SCAN with 1/ε∞ of exact exchange (DD-r²SCAN), the middle-range hybrid HISS and plain r²SCAN. Each has its own band edges and its own curves, along the line between the two charges' minima. A small v is a vacancy. These missed their lab check: half of 16 in HSE06 were 0.12 to 2.3 eV where the measured activation energy is under 0.09, so a high one doesn't show that the real capture is slow."], "members": [{"member": "(+1/0)", "note": "Its own record has further notes. HSE06's is 1.6 to over 2.5, by where the extension begins. HISS's rests on an extended curve. In HSE06 the range of the electron's barrier includes an extension from a point at which two orbitals seem to mix, which tends to be too high."}, {"member": "(0/-1)", "note": "Its own record has further notes. HSE06's, DD-r²SCAN's and r²SCAN's rest on an extended curve."}]}, {"quantity": "the classical barrier to capturing a hole, in eV, where the level is in the gap and the curves give one under 2.5", "methods_and_checks": ["DFT, in supercells of 120 to 224 sites, with the screened hybrid HSE06, r²SCAN with 1/ε∞ of exact exchange (DD-r²SCAN), the middle-range hybrid HISS and plain r²SCAN. Each has its own band edges and its own curves, along the line between the two charges' minima. A small v is a vacancy. These missed their lab check: half of 16 in HSE06 were 0.12 to 2.3 eV where the measured activation energy is under 0.09, so a high one doesn't show that the real capture is slow."], "members": [{"member": "(+1/0)", "note": "Its own record has further notes. DD-r²SCAN's and HISS's rest on an extended curve.", "HSE06": 0.0, "DD-r²SCAN": 0.0, "HISS": 0.01}, {"member": "(0/-1)", "note": "Its own record has further notes. HSE06's is 0.2 to 0.6, by where the extension begins. HISS's rests on an extended curve. In HSE06 the range of the hole's barrier includes an extension from a point at which two orbitals seem to mix, which tends to be too high."}]}]}